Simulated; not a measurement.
{"step": "Ir(CH2CH)(C2H4)* → Ir(CH2CH)* + C2H4*", "face": "Ir(100)", "about": "Part of a network of reactions for the thermal atomic layer deposition of Ir on itself. The slab was cut from the crystal at rev-vdW-DF2's lattice (a = 3.859 Å), and is 7.7 Å thick, with its lowest 60% of atoms held. In rev-vdW-DF2 its surface energy is 22% above that of the lowest face that was tried, (111). In rev-vdW-DF2's tests of this slab with Cl, CO and an adatom, a finer k-mesh than the energies' moved an energy of adsorption by up to 0.009 eV (0.5%), a wider cell (where the site was the same) by 0.02 eV (0.9%), and more held layers by 0.06 eV (3.3%), where the percentages are of those energies' mean size. This face is as it was cut. A real clean Ir(100) takes on a denser, nearly hexagonal top layer, which many adsorbates undo, and which wasn't calculated.", "method": "Plane-wave PAW DFT in our DFT code. rev-vdW-DF2 made the structures and vibrations, from starts that learned potentials proposed, and r²SCAN+rVV10, optB88-vdW and RPBE are single points on those structures. optB88-vdW is close kin to rev-vdW-DF2, so their agreement shows little, and RPBE has no dispersion, so it binds large fragments too weakly. A star marks what is adsorbed. Each fragment is alone in its cell on a clean face, where a film that grows is crowded and rough. Energies are electronic, with no zero-point energy unless they say so. The slab is Ir80, with its lowest 48 atoms held, in a cell of 1.19 nm² by 25 Å, with a dipole correction. Its k-mesh is 2×2 shifted for structures and 3×3 shifted for energies, which are extrapolated from a Gaussian smearing of 0.2 eV. Each energy had a search for lower electronic states. rev-vdW-DF2's also tested for a magnet, and the other methods have spin only where it found one. Wavenumbers are with the slab held still, so by the reduced mass the stretch of a bond to one of its atoms is too low, by up to about half where that atom is much the lighter. Reactants and products are each at their lowest found, and apart, from runs that aren't among those timed here. Atoms count as bonded within 1.22 times the sum of their covalent radii plus 0.1 Å, and hollows of different stacking aren't told apart.", "search": "The learned potential PET-MAD began 32 scans, and refined the lowest, which it also tried at 24 other places. Another learned potential climbed from 32 copies of the lowest tops. DFT tried 4 of the lowest paths, and a lower one may exist. Moves between sites and conformers are taken to be faster than the step. One calculator jumped between all these structures, which is the likely cause of any warning on its trajectory's energy.", "known_errors": ["Against 15 barriers of small molecules on Ru, Rh, Ir and NiAl, derived from measurements (three are those of functionals that match molecular beams, one of them RPBE), the mean absolute error was 0.41 eV (46% of the mean size) in rev-vdW-DF2, 0.50 (55%) in r²SCAN+rVV10, 0.35 (39%) in optB88-vdW and 0.16 (18%) in RPBE. On average rev-vdW-DF2 put the 7 from the gas 0.56 eV (77%) too low, the 5 splittings on the surface 0.29 eV (31%) too low and the 3 recombinations 0.28 eV (22%) too high. In rev-vdW-DF2, 29 differences between them of over 0.2 eV (0.87 on average) were 58% off, and 86% had the right sign. So rev-vdW-DF2 missed our pass mark (0.2 eV and 25%, with differences under 50% off and 85% right in sign). RPBE met it. Trends between faces are barely tested. No measured case had a halogen, a precursor or a large ligand, or was on Mo or a silicide.", "In all 26 whole reactions that were checked against tabulated enthalpies (of metal halides, carbonyls and RuO₄), all four methods put the way from the gaseous precursor to the film too far uphill, by a mean 1.6 to 1.9 eV a molecule (47% to 57% of the mean size). Their spread doesn't show this error, and how it's shared among the steps is unknown.", "A random 162 steps were searched again on PET-MAD alone, about three times as hard and from another seed. In rev-vdW-DF2 its top was over 0.1 eV lower (about 14% of a typical barrier) in 24, and that much higher in 11. Only 10 of the lower ones were converged saddles that lead to the products, and those were at most 0.5 eV lower.", "As a test of the program alone, VASP made r²SCAN+rVV10 single points on the same structures for 1099 steps of smaller fragments without spin. Its barriers differed from our DFT code's by a mean 0.004 eV (0.6% of their mean size), and by at most 0.03."], "outcome": "The top is a saddle that was converged on DFT's forces, with a negative curvature along its mode. DFT relaxations from its two sides gave the structures before and after it. Those could stop at 0.05 eV/Å, so either may be a shelf and no true minimum. The saddle's mode hardly changes the reacting Ir–C distance, so it's mainly another motion, such as a turn, a slide or an approach to the slab.", "top_above_the_reactants_eV": {"rev-vdW-DF2": 0.72, "r²SCAN+rVV10": 0.63, "optB88-vdW": 0.81, "RPBE": 0.99, "range": "0.36 eV, 46% of their mean size (0.18 eV without RPBE)"}, "reaction_energy_eV": {"rev-vdW-DF2": 0.27, "r²SCAN+rVV10": 0.23, "optB88-vdW": 0.26, "RPBE": 0.36, "range": "0.13 eV, 46% of their mean size (0.04 eV without RPBE)", "signs": "agree"}, "rates": {"about": "By transition-state theory, at kT/h over the highest in free energy of the top and the two sides, with no tunnelling, diffusion or count of equivalent paths. Where two fragments meet, a constant is per site, and is to be multiplied by both coverages. The adsorbate's atoms vibrate harmonically on a rigid slab, with imaginary modes and those under 50 cm⁻¹ raised to that, which understates the entropy of what is loosely bound.", "°C": [200, 300, 400], "forward": {"rev-vdW-DF2_zero_point_change_to_the_top_eV": -0.09, "rev-vdW-DF2_prefactor_over_the_top_at_300_°C_per_s": "6.2e+11", "log10_rate_constant_per_s": {"rev-vdW-DF2": [5.1, 6.3, 7.1], "r²SCAN+rVV10": [6.1, 7.1, 7.8], "optB88-vdW": [4.2, 5.5, 6.4], "RPBE": [2.2, 3.9, 5.1], "range": [3.9, 3.2, 2.7], "range_without_RPBE": [1.9, 1.6, 1.4]}}, "backward": {"rev-vdW-DF2_zero_point_change_to_the_top_eV": -0.09, "rev-vdW-DF2_prefactor_over_the_top_at_300_°C_per_s": "1.4e+12", "log10_rate_constant_per_s": {"rev-vdW-DF2": [8.3, 8.9, 9.4], "r²SCAN+rVV10": [8.9, 9.5, 9.9], "optB88-vdW": [7.3, 8.1, 8.7], "RPBE": [6.5, 7.4, 8.2], "range": [2.4, 2.1, 1.7], "range_without_RPBE": [1.6, 1.4, 1.2]}}}, "in_rev-vdW-DF2": {"apart": {"Ir(CH2CH)(C2H4)*": "Ir to 4 Ir; C to 1 Ir (×2)", "Ir(CH2CH)*": "Ir to 4 Ir; C to 1 Ir", "C2H4*": "C to 1 Ir (×2)"}, "along_the_path": {"before": {"eV_against_the_top_on_the_structures_mesh": -0.45, "parting_Ir1–C2_Å": 2.34, "bonded": "Ir to 4 Ir; C to 1 Ir (×3)"}, "top": {"eV_against_the_top_on_the_structures_mesh": 0.0, "parting_Ir1–C2_Å": 3.29, "bonded": "Ir to 4 Ir; C to 2 Ir; H to 1 Ir; C to 1 Ir (×2)"}, "after": {"eV_against_the_top_on_the_structures_mesh": -0.07, "parting_Ir1–C2_Å": 3.4, "bonded": "Ir to 4 Ir; C to 2 Ir (×2); H to 1 Ir (×2); C to 1 Ir"}}, "at_the_top": {"bonds_to_the_slab_Å": {"Ir1–Ir(s)": [2.52, 2.57, 2.63, 2.66], "C2–Ir(s)": [2.12, 2.44], "H3–Ir(s)": [1.85], "C5–Ir(s)": [2.15], "C8–Ir(s)": [2.05]}, "own_bonds_Å": {"C2–H3": 1.2, "C2–C5": 1.5, "Ir1–C8": 2.08, "Ir1–C10": 2.17, "C8–C10": 1.42}, "bader_charge_e": -0.29, "bader_charges_e": {"Ir1": 0.12, "C2": -0.18, "C5": -0.15, "C8": -0.22, "C10": -0.12}, "work_function_eV": {"clean": 5.81, "with_it": 4.83}, "d_band_centre_of_the_bonded_atoms_when_clean_eV": -2.02, "largest_move_of_a_slab_atom_Å": 0.22, "wavenumbers_cm-1": "120i 79 105 118 140 178 223 254 350 416 418 500 549 573 665 682 844 871 900 929 973 1030 1058 1113 1159 1217 1343 1416 1467 1968 2688 2899 2952 2988 3005 3070", "structure_Å": "Ir1 0.00 0.00 1.76; C2 2.10 2.53 1.79; H3 1.86 3.70 1.82; H4 1.51 2.24 2.67; C5 3.59 2.33 1.88; H6 3.89 1.60 2.65; H7 4.14 3.28 2.11; C8 -1.04 -1.76 2.16; H9 -0.45 -2.63 2.47; C10 -1.49 -0.81 3.12; H11 -2.39 -0.22 2.96; H12 -1.20 -0.97 4.17; Ir(s) 1.52 -1.35 0.05; Ir(s) 1.53 1.37 0.12; Ir(s) -1.33 -1.50 0.15; Ir(s) -1.23 1.39 0.05; Ir(s) 1.48 4.13 0.05; Ir(s) 4.22 1.40 0.05"}}, "run_times": ["a search for a fragment's poses with the learned potential PET-MAD (92 atoms): 1,193 s on 16 vCPUs (Intel Xeon).", "a search for a step's saddles with the learned potential PET-MAD (92 atoms): 2,947 s on 16 vCPUs (Intel Xeon).", "rev-vdW-DF2 search for a saddle and its ends in our DFT code, with the learned potential PET-MAD choosing the steps, 2 runs (92 atoms): 863 to 1,102 s each on 16 vCPUs (AMD EPYC, Intel Xeon).", "rev-vdW-DF2 relaxation of a slab in our DFT code (80 atoms): 58 s on 16 vCPUs (Intel Xeon).", "rev-vdW-DF2 single point on a slab in our DFT code, with a search for lower electronic states, 3 runs (80 to 92 atoms): 29 to 954 s each on 16 vCPUs (AMD EPYC, Intel Xeon).", "r²SCAN+rVV10 single point on a slab in our DFT code, with a search for lower electronic states, 2 runs (80 to 92 atoms): 193 to 281 s each on 16 vCPUs (AMD EPYC).", "optB88-vdW single point on a slab in our DFT code, with a search for lower electronic states, 2 runs (80 to 92 atoms): 49 to 260 s each on 16 vCPUs (AMD EPYC, Intel Xeon).", "RPBE single point on a slab in our DFT code, with a search for lower electronic states, 2 runs (80 to 92 atoms): 56 to 173 s each on 16 vCPUs (AMD EPYC, Intel Xeon).", "searches for saddles and their ends with a learned potential, and not DFT (92 atoms): 25 s on one shared H100.", "rev-vdW-DF2 force constants of an adsorbate by finite differences in our DFT code, 2 runs (92 atoms): 1,786 to 1,839 s each on 16 vCPUs (Intel Xeon)."]}